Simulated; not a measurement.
{"formula": "VPd5", "space_group": "Amm2", "property": "Bader charges", "method": {"name": "r²SCAN, with Bader's analysis of the density", "program": "our DFT code", "known_error": "In our tests on over 100 crystals, our DFT code's and VASP's mean charges of an element differed by 0.01 e in the median, and by about 0.3 e at most, in perchlorates, where our DFT code's match a calculation with all the electrons."}, "notes": ["Sites are numbered by element in the order of the structure's list, and are given only where an element's atoms differ by 0.05 e or more.", "A Bader charge is not an oxidation state: in a salt it's usually smaller, and in an alloy it also counts how the atoms share the space.", "Our own script averages the atoms' charges, and gives any maximum of the density on a bond between two like atoms of a non-metal or metalloid to those atoms.", "Electrons between the atoms, as in an electride, count as an atom's unless the density has a maximum there.", "The remaining notes are on the crystal's structure and ground state.", "r²SCAN can give a metal moments that are too large, or that the real one lacks, and can choose the wrong order."], "structure": {"cell": {"a": 4.468, "b": 2.787, "c": 14.167}, "sites": [["V", "2a", 0, 0, 0], ["Pd", "2a", 0, 0, 0.3375], ["Pd", "2a", 0, 0, 0.6584], ["Pd", "2b", 0.5, 0, 0.1081], ["Pd", "2b", 0.5, 0, 0.444], ["Pd", "2b", 0.5, 0, 0.7758]], "relaxed_in": "r²SCAN", "starting_structure": "a calculated one from the Alexandria database"}, "values": {"mean_charges_e": {"V": 1.2, "Pd": -0.24}, "charges_of_unlike_sites_e": {"Pd1": -0.27, "Pd2": -0.27, "Pd3": -0.21, "Pd4": -0.4, "Pd5": -0.05}, "mean_basin_volumes_Å3": {"V": 10.2, "Pd": 15.6}}, "ground_state": {"method": "r²SCAN", "program": "our DFT code", "energy_above_hull_meV_per_atom": 42, "magnetic_order": "antiferromagnetic"}, "notes_on_the_results": {"notes": ["The remaining notes are on the crystal's structure and ground state.", "The crystal lies 42 meV per atom above another structure of this formula, one from Alexandria in space group Cmmm."]}, "run_times": {"this_property": ["Our DFT code, r²SCAN single point with Bader charges (12 atoms, 540 k-points, spin-polarised): 61 s on 16 vCPUs (AMD EPYC)."]}}